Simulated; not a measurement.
{"formula": "NiTiO3", "space_group": "R-3", "property": "the electronic and static permittivities, Born charges and optical vibrations at Γ", "method": {"name": "the dielectric response, starting from the crystal as relaxed in r²SCANh", "program": "our DFT code", "run_in": "PBEsol+U", "as_run": ["Perturbation theory here doesn't take r²SCANh with spin, so the crystal was relaxed again in PBEsol+U, with a U of 6.2 eV on Ni. Its cell is then 0.8% larger, and its gap on the k-mesh is 3.05 eV."], "in_general": "Perturbation theory gives the electronic permittivity and Born charges, without dispersion corrections. Where it can't take the ground state's functional, the crystal is relaxed in another. Harmonic vibrations give the ions' part. Against measurements, r²SCAN's electronic permittivity was typically 5% off (HSE06's 2%), at worst 31% high or 66% low, and the top frequency 3%. Across 120 crystals, r²SCAN's static permittivity was typically 4% off below 20, and 21% above. Our DFT code gives the electrons' response and force constants. A repeat uses VASP. Our own scripts take slopes where VASP gives only forces or Berry phases, impose symmetry and sum rules, find the modes, and apply Gonze and Lee's formulas.", "caveats": ["In our tests on other crystals, without a U, PBEsol's electronic permittivity was typically 10% above measurement, and more at narrow gaps."]}, "notes": ["Our DFT code calculated the response to a field and the vibrations at Γ by perturbation theory in PBEsol+U, for the relaxed crystal, in its magnetic order."], "values": {"electronic_permittivity": 5.96, "static_permittivity": 20.1, "refractive_index": 2.44, "birefringence": 0.193, "lowest_optical_vibration_at_Γ_in_cm⁻¹": 191, "highest_vibration_at_Γ_without_the_longitudinal_shift_in_cm⁻¹": 701, "highest_vibration_at_Γ_with_the_longitudinal_shift_in_cm⁻¹": 761}, "structure": {"cell": {"a": 5.015, "c": 13.734}, "sites": [["Ni", "6c", 0, 0, 0.1502], ["Ti", "6c", 0, 0, 0.3564], ["O", "18f", 0.0157, 0.7009, 0.2532]], "relaxed_in": "r²SCANh", "starting_structure": "a measured one from the Crystallography Open Database"}, "notes_on_the_results": {"notes": ["Perturbation theory here doesn't take r²SCANh with spin, so the crystal was relaxed again in PBEsol+U, with a U of 6.2 eV on Ni. Its cell is then 0.8% larger, and its gap on the k-mesh is 3.05 eV. In our tests on other crystals, without a U, PBEsol's electronic permittivity was typically 10% above measurement, and more at narrow gaps.", "Electronic permittivity ε∞, with the ions held: 6.27 in the plane of a and b and 5.34 along c, with a mean of 5.96. Well below the gap and above the vibrations, the mean gives a refractive index of 2.440, and the birefringence is 0.193, with the lower index for a field along c.", "Born charges in e, as means over directions: Ni +2.40, Ti +5.10 (principal values +3.65, +5.82 and +5.82), O −2.50 (principal values −3.81, −2.38 and −1.31).", "Static permittivity, with the ions free and the cell held: 23.0 in the plane of a and b and 14.3 along c, with a mean of 20.1. Of the 14.1 that the ions add to the mean, 6.69 comes from the vibration at 296 cm⁻¹ (kinetic energy 80% O and 14% Ni), 2.27 from that at 535 cm⁻¹ (86% O and 14% Ti) and 1.87 from that at 279 cm⁻¹ (53% Ni and 44% O). The lowest vibration that adds 0.1 or more is at 232 cm⁻¹ (46% Ni and 45% Ti), and adds 0.56. The polar vibrations' mean frequency, weighted by what each adds and taken over inverse squares, is 326 cm⁻¹.", "Optical vibrations at Γ, without the longitudinal shift, run from 191 to 701 cm⁻¹, and number 27. The lowest one's kinetic energy is 79% Ni and 19% Ti, and the highest one's 98% O. With the field that a long polar wave brings, the highest frequency in any direction is 761 cm⁻¹, and that vibration's kinetic energy is 70% O and 28% Ti."]}, "run_times": {"this_calculation": ["Our DFT code, PBEsol+U single point (20 atoms, 49 k-points, spin-polarised): 13 s on 4 vCPUs (Intel Xeon).", "Our DFT code, PBEsol+U single point (20 atoms, 242 k-points, spin-polarised): 19 s on 16 vCPUs (Intel Xeon).", "Our DFT code, PBEsol+U relaxation (20 atoms, 49 k-points, spin-polarised, 6 steps): 16 s on 16 vCPUs (Intel Xeon).", "Our DFT code, PBEsol+U single point with band energies, 3 runs (20 atoms, 242 k-points, spin-polarised): from 13 s (bands at 30 k-points) to 22 s (bands at 31 k-points) on 16 vCPUs, summing to 53 s.", "Our DFT code, PBEsol+U DFPT Γ-point phonons, permittivity and Born charges with their ground state (20 atoms, 49 k-points, 128-point k-mesh for the field's response in a reduced basis, spin-polarised): 10 min on 16 vCPUs (Intel Xeon).", "Together these used 3.2 vCPU-hours."]}}